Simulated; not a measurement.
{"subject": "Segregation of O to the coincidence interface of Cu(111) with C-terminated 3C-SiC(-1-1-1)", "series": ["Guests at the coincidence interface of Cu(111) with C-terminated 3C-SiC(-1-1-1), in which the guest changes", "O at the interfaces of Cu (fcc), in which the other material or the faces that meet changes"], "method": "Plane-wave PAW r²SCAN, at a cutoff of 540 eV, with no spin–orbit coupling, zero-point energy or entropy. The periodic cell has 163 sites and one guest for every 0.72 nm² of the interface, 9.1 Å from its images. Its size is fixed, and its second interface, whose atoms are held, is 14.4 Å away across the Cu. The learned potential PET-MAD proposed forms at the interface from 68 starts. r²SCAN relaxed 7 of those forms, mostly the likeliest to be lowest. The perfect crystal, in a cell of 108 sites, was searched likewise. The starts had the guest both on sites and in holes, and an atom that it replaces goes to the perfect crystal. A guest beside a vacancy wasn't tried, and a large one may lie lower there. Nor was it tried on the sites of the SiC or inside that, where it may lie lower. Relaxations ran to 0.015 eV/Å, looser than the program's default, on 6 k-points with a Gaussian smearing of 0.25 eV. Each energy is a single point on 34 k-points, at a smearing of 0.15 eV, with a search for lower electronic states, extrapolated to no smearing. In those the program solves a few k-points and interpolates to the rest, which isn't its default, and the search's trials take a coarser mesh. The other cells' meshes are about as dense. The other methods are such single points on r²SCAN's lowest structures, scaled to their own volume of Cu: PBEsol (510 eV, lengths × 0.9964) and RPBE (510 eV, lengths × 1.0269). Neighbours are an element's atoms up to 1.25 times as far as its nearest. A segregation energy is a form's energy less that of the guest's lowest form in the perfect crystal, so a negative one means that the interface binds it. Whether the guest would dissolve or precipitate isn't tested.", "known_errors": "In our tests on 6 cases at interfaces, twice the area moved the lowest segregation energy by 0.04 eV on average (8% of the mean size, and at most 0.11 eV), and the change in the work of separation by 0.07 eV on average (8% of the mean size, and at most 0.18 eV). Harder searches on other potentials found a form over 0.05 eV lower, in the bulk or at the interface, in none of 20 random cases, and on the faces in 4 of 20. None of those tests had a compound wire or SiO2. ", "lab_check": "Too few measurements could be compared to pass or fail our segregation energies at interfaces. Against the only one, a loosely measured enthalpy at Al's interface with Al₂O₃, r²SCAN bound the guest too weakly, by 57% of the measured size.", "clean_interface": {"method": "r²SCAN", "surface_cells_of_wire_and_partner": [13, 9], "angle_between_their_shortest_lattice_vectors_deg": 13.9, "wire_strain_percent": 0, "partner_principal_strains_percent": [-1.4, -1.4], "wire_thickness_A": 14.4, "partner_thickness_A": 10.3, "wire_atoms_in_a_full_layer": 13, "wire_atoms_added_at_the_interface": 0, "wires_outer_layers": [{"atoms": 13, "spacing_from_the_partners_first_layer_A": 1.86}], "pairs_across_the_interface": {"Cu-C": {"shortest_A": 1.98, "within_2.5_A": {"pairs_per_nm2": 26.4, "mean_A": 2.25}}, "Cu-Si": {"shortest_A": 2.51, "within_2.92_A": {"pairs_per_nm2": 16.7, "mean_A": 2.69}}}, "work_of_separation_J_m2": 3.07, "work_of_parting_one_layer_within_the_wire_J_m2": 3.39, "found_by": "learned potentials' searches over translations and the number of the wire's atoms, with the lowest forms relaxed in r²SCAN. The orientation and termination were chosen, and the interface was kept sharp."}, "in_the_perfect_crystal": [{"form": "interstitial", "r²SCAN": {"nearest_site_of_the_clean_cell_A": 1.79, "guest_to_neighbours_A": {"Cu": [1.96, 1.96, 1.96, 1.96, 1.97, 1.97]}, "guest_Voronoi_volume_A3": 7.6, "largest_move_of_the_host_A": 0.18, "guest_Bader_charge_e": -1.17, "guest_Hirshfeld_moment_muB": 0.0}, "PBEsol": {"guest_Hirshfeld_moment_muB": 0.0}, "RPBE": {"guest_Hirshfeld_moment_muB": 0.0}}, {"form": "in place of Cu", "r²SCAN": {"site_without_the_guest": {"neighbours": "12 Cu at a mean 2.53 Å", "Voronoi_volume_A3": 11.4}, "guest_off_that_site_A": 0.98, "guest_to_neighbours_A": {"Cu": [2.0, 2.0, 2.0, 2.01]}, "guest_Voronoi_volume_A3": 10.8, "largest_move_of_the_host_A": 0.07, "guest_Bader_charge_e": -1.06, "guest_Hirshfeld_moment_muB": 0.0, "above_the_lowest_eV": 0.28}}], "at_the_interface": [{"form": "in place of Cu, 0.4 Å from the plane", "such_places_per_nm2": 4.17, "r²SCAN": {"site_without_the_guest": {"neighbours": "1 C at a mean 2.04 Å and 9 Cu at a mean 2.53 Å", "Voronoi_volume_A3": 11.3}, "guest_off_that_site_A": 0.94, "guest_to_neighbours_A": {"C": [1.45], "Cu": [1.97, 2.07]}, "guest_Voronoi_volume_A3": 11.0, "largest_move_of_the_host_A": 0.29, "guest_Bader_charge_e": -1.06, "guest_Hirshfeld_moment_muB": 0.0, "segregation_energy_eV": -1.03}, "PBEsol": {"guest_Hirshfeld_moment_muB": 0.0}, "RPBE": {"guest_Hirshfeld_moment_muB": 0.0}}, {"form": "in place of Cu, 0.4 Å from the plane", "such_places_per_nm2": 4.17, "r²SCAN": {"site_without_the_guest": {"neighbours": "1 C at a mean 2.04 Å, 9 Cu at a mean 2.53 Å and 2 Si at a mean 2.98 Å", "Voronoi_volume_A3": 11.3}, "guest_off_that_site_A": 0.93, "guest_to_neighbours_A": {"C": [1.45], "Cu": [1.97, 2.11]}, "guest_Voronoi_volume_A3": 11.0, "largest_move_of_the_host_A": 0.27, "guest_Bader_charge_e": -1.06, "guest_Hirshfeld_moment_muB": 0.0, "segregation_energy_eV": -1.03}}, {"form": "in place of Cu, 0.4 Å from the plane (the tightest site)", "such_places_per_nm2": 1.39, "r²SCAN": {"site_without_the_guest": {"neighbours": "1 C at a mean 1.98 Å and 9 Cu at a mean 2.53 Å", "Voronoi_volume_A3": 11.2}, "guest_off_that_site_A": 0.6, "guest_to_neighbours_A": {"C": [1.45]}, "guest_Voronoi_volume_A3": 11.0, "largest_move_of_the_host_A": 0.35, "guest_Bader_charge_e": -1.05, "guest_Hirshfeld_moment_muB": 0.0, "segregation_energy_eV": -0.88}}, {"form": "interstitial, 0.3 Å from the plane", "such_places_per_nm2": 4.17, "r²SCAN": {"nearest_site_of_the_clean_cell_A": 1.18, "guest_to_neighbours_A": {"C": [1.44], "Cu": [1.85, 1.92, 1.98]}, "guest_Voronoi_volume_A3": 8.4, "largest_move_of_the_host_A": 0.69, "guest_Bader_charge_e": -1.14, "guest_Hirshfeld_moment_muB": 0.0, "segregation_energy_eV": -0.51}}, {"form": "interstitial, 0.3 Å from the plane", "such_places_per_nm2": 4.17, "r²SCAN": {"nearest_site_of_the_clean_cell_A": 1.15, "guest_to_neighbours_A": {"C": [1.44], "Cu": [1.85, 1.92, 1.98]}, "guest_Voronoi_volume_A3": 8.4, "largest_move_of_the_host_A": 0.76, "guest_Bader_charge_e": -1.14, "guest_Hirshfeld_moment_muB": 0.0, "segregation_energy_eV": -0.49}}, {"form": "interstitial, 0.3 Å from the plane", "such_places_per_nm2": 1.39, "r²SCAN": {"nearest_site_of_the_clean_cell_A": 1.17, "guest_to_neighbours_A": {"C": [1.45], "Cu": [1.91, 1.91, 1.92]}, "guest_Voronoi_volume_A3": 8.5, "largest_move_of_the_host_A": 0.37, "guest_Bader_charge_e": -1.13, "guest_Hirshfeld_moment_muB": 0.0, "segregation_energy_eV": -0.46}}, {"form": "in place of Cu, 2.8 Å from the plane (the roomiest site)", "such_places_per_nm2": 4.17, "r²SCAN": {"site_without_the_guest": {"neighbours": "12 Cu at a mean 2.53 Å", "Voronoi_volume_A3": 11.5}, "guest_off_that_site_A": 0.77, "guest_to_neighbours_A": {"Cu": [1.88, 1.93, 1.96]}, "guest_Voronoi_volume_A3": 11.0, "largest_move_of_the_host_A": 0.39, "guest_Bader_charge_e": -1.04, "guest_Hirshfeld_moment_muB": 0.0, "segregation_energy_eV": 0.26}}], "lowest_form": {"segregation_energy_eV": {"r²SCAN": -1.03, "PBEsol": -1.13, "RPBE": -1.12}, "agreement": "The methods agree on the sign. In r²SCAN, PBEsol and RPBE the interface binds the guest. They span 0.10 eV, or 9% of the largest."}, "cohesion": {"method": "The cell is parted between its two materials by 13 Å of vacuum, with a dipole correction, and relaxed. The change in the work of separation is the guest's energy on the faces less that in its lowest form at the interface (Rice and Wang's measure), so a positive one strengthens it and a negative one embrittles it. This is ideal brittle parting, with no plasticity, and it matters only as far as the guest gathers there. r²SCAN relaxed 6 of the potential's forms on the faces. Some places that would also draw an added Cu atom out of the perfect crystal aren't counted for an added guest. The two materials stay joined at the cell's second interface.", "lab_check": "This sort missed its lab check, of the sign of a guest's effect on adhesion. With the guest in the lowest form that counted on either face, r²SCAN (in some cases r²SCAN+rVV10) had the right sign in 12 of 13 cases where it lowers a measured adhesion, and in 6 of 11 where it raises one (3 of 11 before we found values on oxides' faces unsound, and stopped counting them). With the guest kept on the wire's face those were 9 of 13 and 9 of 11. Most of the measurements are loose, and a bare face can be far more reactive than a real one.", "doubts": ["Some of these results are doubtful; see the notes after them."], "with_the_guest_on_the_face_of_the_wire": {"form": "added, 1.2 Å beyond the outermost plane of the face of Cu", "r²SCAN": {"guest_to_neighbours_A": {"Cu": [1.87, 1.87, 1.87]}, "largest_move_of_the_host_A": 0.14, "guest_Bader_charge_e": -1.01, "guest_Hirshfeld_moment_muB": 0.0, "change_in_work_function_eV": 0.26, "segregation_energy_eV": -1.87}, "PBEsol": {"guest_Hirshfeld_moment_muB": 0.0}, "RPBE": {"guest_Hirshfeld_moment_muB": 0.0}, "change_in_work_of_separation_eV_per_guest": {"r²SCAN": -0.84, "PBEsol": -0.87, "RPBE": -0.7}, "at_this_coverage": {"r²SCAN": {"J_m2": -0.19, "percent_of_the_clean_work": -6.1}}, "agreement": "The methods agree on the sign. In r²SCAN, PBEsol and RPBE it lowers the work of separation of the interface. They span 0.17 eV, or 20% of the largest."}, "with_the_guest_on_the_face_of_the_other_material": {"form": "added, 1.5 Å beyond the outermost plane of the face of SiC", "r²SCAN": {"guest_to_neighbours_A": {"C": [1.32]}, "largest_move_of_the_host_A": 0.22, "guest_Bader_charge_e": -0.86, "guest_Hirshfeld_moment_muB": 0.63, "change_in_work_function_eV": 0.59, "segregation_energy_eV": -1.23}, "PBEsol": {"guest_Hirshfeld_moment_muB": 0.62}, "RPBE": {"guest_Hirshfeld_moment_muB": 0.61}, "change_in_work_of_separation_eV_per_guest": {"r²SCAN": -0.2, "PBEsol": -0.65, "RPBE": -0.43}, "at_this_coverage": {"r²SCAN": {"J_m2": -0.04, "percent_of_the_clean_work": -1.5}}, "agreement": "The methods agree on the sign. In r²SCAN, PBEsol and RPBE it lowers the work of this parting, which isn't the easiest. They span 0.45 eV, or 69% of the largest."}, "notes_on_the_results": {"doubts": ["In r²SCAN, PBEsol and RPBE, on the faces, the cell without the guest is magnetic, and the guest can change its moments."]}}, "structure": {"about": "The lowest form at the interface, relaxed in r²SCAN, in Å, from the guest outwards. The interface is normal to z.", "cell": [[8.849, 2.189, 0.0], [-6.32, 6.568, 0.0], [0.0, 0.0, 24.694]], "atoms": "O 0.00 0.00 0.00; C -0.03 -0.05 1.45; Cu -1.22 1.43 -0.59; Cu 1.47 1.37 -0.50; Cu -2.42 -0.82 -0.55; Si -0.46 1.68 2.01; Si 1.68 -0.56 2.00; Si -1.31 -1.30 2.00; Cu -1.06 -0.08 -2.61; Cu 2.75 -0.78 -0.44; Cu 1.51 -0.07 -2.59; Cu -1.00 -2.94 -0.58; C 0.82 2.85 1.34; Cu 1.50 -2.84 -0.55; C 2.91 0.66 1.31; C -2.13 2.13 1.31; C 2.09 -2.23 1.33; Cu 0.23 2.10 -2.60; C -2.98 -0.79 1.37; C -0.86 -2.98 1.39; Cu 0.24 -2.23 -2.61; Cu 0.30 3.50 -0.54; Si 2.51 2.37 1.94; Cu -3.65 1.45 -0.49; Si -3.39 0.91 1.96; Si 0.82 -3.46 1.94; Cu -2.33 2.14 -2.62; Cu -2.29 -2.25 -2.59; Cu 3.97 1.35 -0.48; C -0.46 1.66 3.89; C 1.65 -0.54 3.88; C -1.30 -1.27 3.89; Cu 2.75 2.13 -2.57; Cu 2.78 -2.22 -2.57; Cu -3.58 -0.04 -2.57; Cu 0.26 0.66 -4.64; Cu 4.04 -0.06 -2.56; Si 1.23 1.17 4.50; Si -1.73 0.43 4.50; Si 0.39 -1.76 4.50; Si 4.61 0.17 1.94; Cu -1.01 -1.52 -4.66; Cu 4.03 -2.99 -0.51; Si 3.76 -2.74 1.96; Cu 1.53 -1.51 -4.65; C 2.50 2.37 3.85; Cu -2.29 0.67 -4.66; C -3.40 0.92 3.87; C 0.82 -3.46 3.86; Cu 5.31 -0.90 -0.55; C -5.07 1.41 1.33; C 5.03 -1.54 1.36; Cu 2.80 0.68 -4.64; Cu -1.00 2.85 -4.66; Cu 1.52 2.86 -4.65; Si -0.88 3.36 4.51; Si 3.34 -1.03 4.50; Si -2.57 -2.49 4.49; Cu -4.84 2.17 -2.58; Cu 0.25 -3.71 -4.67; C 4.60 0.18 3.86; Cu -3.54 -1.51 -4.64; C 3.76 -2.74 3.87; Cu -6.05 1.44 -0.52; Cu 5.31 -2.28 -2.59; Cu 4.06 -1.52 -4.64; Si -3.83 2.62 4.49; Si -4.67 -0.30 4.48; Cu -3.54 2.88 -4.66; C 1.22 1.17 6.39; C -1.73 0.43 6.40; C 0.38 -1.76 6.39; Cu -4.81 0.68 -4.63; Cu 0.29 -0.80 -6.71; Cu -0.98 1.39 -6.70; Cu 1.54 1.39 -6.70; Si -0.04 -0.05 7.02; Cu -2.25 -0.79 -6.71; C 3.32 -1.03 6.39; C -0.89 3.36 6.40; Si 6.72 -2.01 1.95; Cu 2.82 -0.79 -6.70; C -2.57 -2.49 6.39; Cu -0.98 -2.98 -6.72; Cu 1.54 -2.98 -6.72; Cu 0.28 3.59 -6.72; Si 0.79 2.87 7.02; Si 2.90 0.67 7.02; Si -2.15 2.14 7.02; Si 2.06 -2.25 7.02; Si -0.89 -2.98 7.01; Si -2.99 -0.79 7.02; Cu -3.52 1.41 -6.71; C -3.84 2.62 6.39; C -4.68 -0.30 6.38; Cu 4.07 1.41 -6.70; C 6.71 -2.01 3.86; Cu -7.34 2.14 -2.59; Cu 6.58 -1.52 -4.66; Si -6.78 1.89 4.48; Cu 4.08 -2.97 -6.71; Cu 5.34 -0.78 -6.71; Si 5.01 -1.51 7.02; Si -5.10 1.40 7.01; Cu -0.95 -0.07 -8.77; Cu 1.58 -0.07 -8.76; C -0.04 -0.05 8.91; Cu 0.31 2.13 -8.76; Cu 0.31 -2.25 -8.79; Cu -6.05 1.40 -6.72; Cu -2.22 2.13 -8.75; Cu -2.22 -2.24 -8.79; C 2.89 0.67 8.91; C 0.78 2.87 8.91; C 2.04 -2.25 8.91; C -2.16 2.13 8.92; Cu -3.49 -0.05 -8.76; C -3.00 -0.79 8.91; C -0.90 -2.97 8.91; Cu 2.82 2.13 -8.76; Cu 2.84 -2.24 -8.76; C -6.79 1.89 6.38; Cu 4.11 -0.04 -8.76; Si -0.47 1.65 9.57; Si -1.30 -1.26 9.56; Si 1.64 -0.55 9.58; Si 2.46 2.37 9.58; Si 0.78 -3.48 9.56; Si -3.42 0.91 9.57; Cu -4.76 2.13 -8.77; C 4.99 -1.50 8.91; C -5.12 1.39 8.91; Cu 5.37 -2.23 -8.77; Si 4.58 0.20 9.58; Si 3.73 -2.73 9.57; Cu 0.35 0.66 -10.81; Cu -0.91 -1.52 -10.87; Cu -2.18 0.67 -10.80; Cu 1.61 -1.53 -10.83; Cu 2.86 0.68 -10.81; Cu -0.93 2.88 -10.80; Cu 1.58 2.86 -10.83; Cu -3.45 -1.50 -10.83; Cu 0.32 -3.72 -10.88; Cu -7.28 2.14 -8.79; Cu 4.13 -1.49 -10.81; Cu -3.47 2.85 -10.80; Cu 0.40 -0.77 11.74; Si 6.67 -1.99 9.56; Cu -4.74 0.67 -10.81; Cu 1.64 1.44 11.77; Cu -0.86 1.45 11.87; Cu -2.10 -0.78 11.78; Cu -0.90 -2.97 11.60; Cu 2.86 -0.79 11.77; Cu 1.61 -3.03 11.78; Cu 0.33 3.64 11.78; Cu -3.41 1.35 11.87; Cu -4.67 -0.81 11.77; Cu 6.65 -1.50 -10.87; Cu 4.10 -2.96 11.87; Cu 5.39 -0.76 11.74; Cu -5.96 1.37 11.74"}, "run_times": ["relaxations with the learned potential PET-MAD, which propose the guest's sites, 3 runs (108 to 163 atoms): 90 to 426 s each on 16 vCPUs (AMD EPYC, Intel Xeon).", "r²SCAN relaxation, 5 runs (108 to 163 atoms): 102 to 234 s each on 8 vCPUs (AMD EPYC).", "r²SCAN single point, with a search for lower electronic states, in the DFT code, 13 runs (108 to 164 atoms): 39 to 140 s each on one H200.", "PBEsol stresses of the perfect crystal, for its lattice, in the DFT code (1 atoms): 4 s on 16 vCPUs (AMD EPYC).", "PBEsol single point, with a search for lower electronic states, in the DFT code, 7 runs (108 to 164 atoms): 24 to 89 s each on one H200.", "RPBE stresses of the perfect crystal, for its lattice, in the DFT code (1 atoms): 5 s on 16 vCPUs (AMD EPYC).", "RPBE single point, with a search for lower electronic states, in the DFT code, 7 runs (108 to 164 atoms): 30 to 102 s each on one H200.", "r²SCAN relaxation, 7 runs (163 to 164 atoms): 113 to 311 s each on 16 vCPUs (AMD EPYC).", "r²SCAN relaxation, 11 runs (163 to 164 atoms): 13 to 53 s each on one H200.", "r²SCAN single point, with a search for lower electronic states, in the DFT code (163 atoms): 631 s on 16 vCPUs (AMD EPYC).", "r²SCAN relaxation (164 atoms): 55 s on one H100.", "r²SCAN single point, with a search for lower electronic states, in the DFT code, 3 runs (163 to 164 atoms): 102 to 116 s each on one H100.", "RPBE single point, with a search for lower electronic states, in the DFT code (164 atoms): 92 s on one H100.", "PBEsol single point, with a search for lower electronic states, in the DFT code (163 atoms): 94 s on one H100."]}